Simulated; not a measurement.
{"formula": "AgCd2GaS4", "space_group": "I-42m", "property": "effective masses", "method": {"name": "r²SCAN without spin–orbit coupling or phonons, as the bare bands' conductivity masses, averaged over each edge's carriers at 300 K", "program": "The DFT code and BoltzTraP2 26.3.1", "known_error": "In our tests against HSE06 with spin–orbit coupling, r²SCAN's mean masses were 8% off for the electrons of 12 semiconductors and 13% off for the holes of nine, which were mostly too light."}, "notes": ["A carrier's mass is the harmonic mean over directions.", "The distance to the next band is the least at one k-point, among the states within 0.1 eV of the edge.", "The remaining notes are on the crystal's structure and ground state.", "r²SCAN puts Cu's and Ag's filled d levels too high, so such a compound's gap is typically 0.6 to 1.1 eV too narrow, and can close."], "structure": {"cell": {"a": 5.829, "c": 11.036}, "sites": [["Ag", "2a", 0, 0, 0], ["Cd", "4d", 0, 0.5, 0.25], ["Ga", "2b", 0, 0, 0.5], ["S", "8i", 0.2292, 0.2292, 0.3834]], "relaxed_in": "r²SCAN", "starting_structure": "a calculated one from the Alexandria database"}, "values": {"electron_mass_mₑ": 0.18, "electron_masses_by_direction_mₑ": {"in the ab plane": 0.18, "along c": 0.17}, "electron_density_of_states_mass_mₑ": 0.17, "effective_density_of_conduction_states_at_300_K_per_cm3": 1.8e+18, "conduction_bottom_at": "Γ", "distance_to_the_next_conduction_band_eV": 1.94, "hole_mass_mₑ": 1.2, "hole_masses_by_direction_mₑ": {"in the ab plane": 1.5, "along c": 0.93}, "hole_density_of_states_mass_mₑ": 1.7, "effective_density_of_valence_states_at_300_K_per_cm3": 5.7e+19, "valence_top_at": "Γ", "distance_to_the_next_valence_band_eV": 0.15}, "ground_state": {"method": "r²SCAN", "program": "dft", "energy_above_hull_meV_per_atom": 1, "magnetic_order": "none"}, "run_times": {"this_property": ["r²SCAN single point with band energies, 2 runs (8 atoms, 75 k-points): 11 s (bands at 38 k-points) and 14 s (bands at 80 k-points) on 4 vCPUs (AMD EPYC).", "r²SCAN single point with band energies, 4 runs (8 atoms, 75 k-points): from 9 s (bands at 185 k-points) to 21 s (bands at 320 k-points) on 16 vCPUs (AMD EPYC), summing to 58 s.", "BoltzTraP2, band interpolation and Boltzmann transport (8 atoms, 4 bands, 525 irreducible k-points): 14 s on 4 vCPUs (AMD EPYC).", "Together these used 18 vCPU-minutes."]}}